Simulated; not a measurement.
{"film": "amorphous In–Ga–Zn oxide (In:Ga:Zn = 2:1:2)", "defect": "one added H", "method": "Plane-wave PAW DFT in VASP 6.6.1, with the potentials In_d, Ga_d_GW, Zn, O and H, at 450 eV, in a periodic amorphous cell of about 72 metal atoms, made self-consistent at the one k-point (¼, ¼, ¼). Each run begins with a rough one in PBEsol, which in a charged cell gives a BRMIX warning, as it starts from neutral atoms. Every run is a single point at a structure that r²SCAN relaxed in our DFT code, in a cell that a learned potential had quenched. A defect's structure is a minimum from a search about one site. It needn't be the lowest there, nor its charge the stable one. The cell has one defect for about 100 O, and a uniform background cancels any charge. Its O are matched to the perfect film's by the least movement, which also names any vacant site, and a distance from the defect is from the nearest of that site and its H. r²SCAN and LAK are meta-GGAs, and HSE06 is a screened hybrid. A quadrupole coupling, as NMR sees it, is C_Q = eQV_zz/h, where V_zz is the largest principal value in size of the electric field gradient at the nucleus, with the atoms at rest and no spin. η is that tensor's asymmetry, from 0 to 1, and near 1 the sign of C_Q means little. Q is 2.85783 for ²H, −25.58 for ¹⁷O, 772 for ¹¹⁵In, 107 for ⁷¹Ga and 122 for ⁶⁷Zn, in mb (Pyykkö, Mol. Phys. 116, 1328, 2018), the last good to 8%. The cores are frozen, so their polarisation is left out. The atoms described are any H, any hydroxyl's O, the nearest metal to any H on metal and, where electrons are trapped, the nearby metal or pair of metals whose spheres gain most s electrons in r²SCAN. Beside an H, those must also match the metals that hold the electrons in our DFT code. If that leaves no O or no metal, the most changed one is added, which is that within 4 Å whose 1s level the defect moves most, up or down. In, Ga and Zn count as bonded to O within 2.65, 2.35 and 2.5 Å, and to H within 2.45, 2.2 and 2.25, and H to O within 1.3.", "film's_making": "The film is modelled by 7 cubic, periodic and stoichiometric cells of 161 atoms, with no surface and no hydrogen of their own. A learned potential cooled each from a melt, at 10 K/ps from 1,900 to 700 K, at no pressure. 1 more of this film's cells was dropped for beginning to crystallise. r²SCAN relaxed the cells to zero pressure, though a cube keeps a shear stress of about 1 GPa, and aged them: it put a vacancy (neutral, and +2) or a proton at each O, or a hydride beside each metal atom, relaxed, undid that and relaxed again, and kept any form that was over 0.04 eV lower with no O–O or metal–metal bond. A wider search can still find lower ones. A sputtered or ALD film isn't made so, and its structure may differ.", "known_errors": "Against PySCF's r²SCAN with all electrons in 11 small molecules, the gradients at In, Ga and Zn were on average 10 to 12% too small with the usual potentials, and 2 to 4% with semicore ones, which free the next s and p shells. With either they were about 4% too small at O, and 3% too large at H. In four cells of amorphous InGaZnO₄, semicore potentials raised In's by 10%, Ga's by 9% and Zn's by 4%. No value here is corrected for that. In five defects' cells with the usual potentials, a cutoff of 600 eV or four k-points moved an element's in r²SCAN by under 1% on average. No larger cell was tried, and no second code has repeated a film.", "lab_check": "Against seven measured couplings of Zn, Ga and O in crystalline oxides and hydroxides, r²SCAN's median miss was 20%, which misses our bar of 15%, LAK's 20% and HSE06's 18%. r²SCAN's were 20 to 26% too small at three Ga, 43% at the one Zn, and up to 17% too large at three O. With semicore potentials, which we tried afterwards, its median miss was 18%. We found none at In or H, or in a film.", "series": "Quadrupole couplings: added H atoms in amorphous In–Ga–Zn oxide (In:Ga:Zn = 2:1:2)", "cell": {"name": "cell 6, site 117", "atoms_with_no_defect": "In28 Ga14 Zn28 O91", "side_Å": 12.82, "film's_density_g/cm³": 6.03}, "charge": "+1", "hydrogen_is": "a hydroxyl", "atoms_within_4_Å_of_the_defect_or_described_below,_by_their_numbers_in_this_cell,_xyz_in_Å": "H 161: 0.00 0.00 0.00; O 117: 0.16 0.70 -0.70; O 147: -0.31 -1.09 1.14; Zn 66: 1.93 1.36 0.14; Zn 52: -1.42 -1.88 -0.39; In 16: -0.93 2.35 0.26; In 7: 0.48 -0.24 -2.58; O 113: 2.53 -0.49 0.63; Ga 36: 1.39 -1.82 1.40; O 97: -2.27 0.96 1.09; Ga 41: -1.57 -0.32 2.25; O 111: 0.79 2.29 1.44; O 125: -0.39 -2.15 -2.01; O 76: 2.33 -1.22 -2.03; O 145: -3.24 -1.10 -0.85; O 85: 1.34 -3.38 0.43; O 103: -1.54 -0.23 -3.46; Ga 30: -3.78 0.40 0.16; O 81: 1.32 1.70 -3.15; O 149: -0.72 3.63 -1.28; Ga 34: 3.54 -1.71 -0.71", "nuclei": [{"nucleus": "²H of atom 161", "is": "a hydroxyl's H", "neighbours_(and_how_many_O_each_metal_has)": "nearest O at 0.998 and 1.61 Å; its O has Zn at 2.07 Å (4 O), In at 2.13 Å (6 O), In at 2.19 Å (5 O)", "C_Q_MHz": {"r²SCAN": 0.191, "LAK": 0.188, "HSE06": 0.192}, "η": {"r²SCAN": 0.05, "LAK": 0.05, "HSE06": 0.05}}, {"nucleus": "¹⁷O of atom 117", "is": "a hydroxyl's O", "neighbours_(and_how_many_O_each_metal_has)": "Zn at 2.07 Å (4 O), In at 2.13 Å (6 O), In at 2.19 Å (5 O); H at 0.998 Å", "from_the_defect_Å": 1.0, "in_the_perfect_film": "Zn at 1.97 Å (4 O), In at 2.04 Å (6 O), In at 2.09 Å (5 O)", "moved_from_there_Å": 0.15, "in_the_perfect_film_in_r²SCAN": {"C_Q_MHz": 4.3, "η": 0.71}, "C_Q_MHz": {"r²SCAN": -3.79, "LAK": -4.16, "HSE06": -3.8}, "η": {"r²SCAN": 0.77, "LAK": 0.62, "HSE06": 0.85}}, {"nucleus": "⁶⁷Zn of atom 66", "is": "the most changed metal within 4 Å", "neighbours": "O at 1.91, 1.97, 2.00 and 2.07 Å; nearest metal Zn at 2.92 Å", "from_the_defect_Å": 2.37, "in_the_perfect_film": "O at 1.96, 1.97, 2.00 and 2.00 Å; nearest metal In at 2.90 Å", "moved_from_there_Å": 0.26, "in_the_perfect_film_in_r²SCAN": {"C_Q_MHz": 11.9, "η": 0.75}, "C_Q_MHz": {"r²SCAN": 23.8, "LAK": 24.2, "HSE06": 24.2}, "η": {"r²SCAN": 0.41, "LAK": 0.4, "HSE06": 0.43}}], "other_atoms_within_4_Å": {"columns": "the atom (and its neighbours), its distance from the defect in Å, C_Q in MHz in the perfect film in r²SCAN, the same here in r²SCAN, LAK and HSE06, and η here in r²SCAN", "rows": ["O 147 (Ga2Zn) 1.61 6.81 4.96 4.72 5.11 0.58", "Zn 52 (4 O) 2.39 13.6 -16.9 -17.0 -17.4 0.35", "In 16 (5 O) 2.54 232 215 212 226 0.55", "In 7 (6 O) 2.64 -206 -73 -71 -75 0.86", "O 113 (Ga2Zn2) 2.65 -2.37 -2.95 -2.83 -3.01 0.55", "Ga 36 (4 O) 2.68 17.8 21.9 22.0 22.6 0.40", "O 97 (InGa2) 2.69 4.30 4.77 4.46 4.97 0.46", "Ga 41 (4 O) 2.76 -16.0 -14.8 -14.8 -15.4 0.94", "O 111 (InGaZn) 2.82 4.71 4.90 4.40 5.16 0.46", "O 125 (In3Zn) 2.97 1.97 -1.52 -1.52 1.45 0.92", "O 76 (In2GaZn) 3.32 3.64 3.85 3.63 4.01 0.69", "O 145 (InGaZn2) 3.53 -0.98 -1.28 -1.19 -1.39 0.41", "O 85 (InGaZn) 3.66 4.74 4.72 4.49 4.87 0.41", "O 103 (In3Zn) 3.79 2.45 2.41 2.26 2.57 0.47", "Ga 30 (4 O) 3.80 -15.9 -16.6 -16.6 -17.4 0.41", "O 81 (In3Zn) 3.82 -1.85 -1.81 -1.68 -1.92 0.62", "O 149 (In2Zn) 3.92 4.26 4.74 4.15 5.04 0.26", "Ga 34 (5 O) 3.99 -21.7 -22.0 -22.3 -23.0 0.90"]}, "run_times": ["r²SCAN ground state, with core levels and field gradients, in VASP, 2 runs (161 to 162 atoms): 448 to 481 s each on 16 vCPUs (AMD EPYC, Intel Xeon).", "LAK ground state, with core levels and field gradients, in VASP (162 atoms): 494 s on 16 vCPUs (AMD EPYC).", "HSE06 ground state, with core levels and field gradients, in VASP (162 atoms): 2,879 s on 16 vCPUs (AMD EPYC)."]}